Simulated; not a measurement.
{"formula": "Ca2RhIr2", "space_group": "Immm", "property": "plasma frequency and Fermi velocity", "method": {"name": "r²SCAN", "program": "The DFT code and BoltzTraP2 26.3.1", "known_error": "In our tests on 28 metals, its plasma frequencies missed the measured ones by 13% in the median and were mostly too high, most of all in the magnets Fe and FeSn, at 1.7 and 2.6 times the measured."}, "notes": ["BoltzTraP2 interpolated the bands from 16674 irreducible k-points. The sums over the Fermi surface are at 300 K, without spin–orbit coupling. The plasma frequency is Drude's, unscreened. All electrons are taken to have one mean free path λ, which isn't calculated. Correlations that make electrons heavier are left out.", "These are the figures of the magnetic order that is given, and can change much with that order.", "The remaining notes are on the crystal's structure and ground state.", "The magnetic orders were compared without spin–orbit coupling, which is strong on Rh, and can change which is lowest.", "r²SCAN can give a metal moments that are too large, or that the real one lacks, and can choose the wrong order."], "caution": "The crystal's structure or ground state is in some doubt; see the notes after the results.", "values": {"plasma_frequency_eV": 5.21, "rms_fermi_velocity_1e5_m_per_s": 7.4, "resistivity_times_mean_free_path_1e-16_ohm_m2": 14.6, "lowest_plasma_frequency_eV": 1.28, "highest_plasma_frequency_eV": 6.72, "resistivity_times_mean_free_path_along_best_axis_1e-16_ohm_m2": 9.09, "resistivity_times_mean_free_path_along_worst_axis_1e-16_ohm_m2": 160}, "structure": {"cell": {"a": 4.613, "b": 4.925, "c": 9.056}, "sites": [["Ca", "4i", 0, 0, 0.3067], ["Rh", "2b", 0, 0.5, 0.5], ["Ir", "4g", 0, 0.2551, 0]], "relaxed_in": "r²SCAN", "starting_structure": "a calculated one from the Alexandria database"}, "ground_state": {"method": "r²SCAN", "program": "dft", "energy_above_hull_meV_per_atom": 45, "magnetic_order": "antiferromagnetic", "kind_of_order_is_decided_in_this_method": false}, "notes_on_the_results": {"notes": ["The plasma frequency is 6.72 eV along b, 5.89 along a and 1.28 along c, with a root mean square of 5.21. On their own k-mesh, these sums have 0.39 states per eV and atom at the Fermi level.", "The resistivity times λ is 9.09 × 10⁻¹⁶ Ω m² along b, 11.1 along a and 160 along c, with a harmonic mean of 14.6.", "The remaining notes are on the crystal's structure and ground state.", "The magnetic order is undecided, since the lowest states are too close to rank with confidence."]}, "run_times": {"this_property": ["r²SCAN single point with band energies, 51 runs (10 atoms, 512 k-points, spin-polarised): from 27 s (bands at 116 k-points) to 2.3 min (bands at 596 k-points) on 16 vCPUs, summing to 42 min.", "BoltzTraP2, band interpolation and Boltzmann transport, 4 runs (10 atoms, 14 bands): from 8 s (116 irreducible k-points) to 38 s (2,130 irreducible k-points) on 4 vCPUs (AMD EPYC), summing to 75 s.", "BoltzTraP2, band interpolation and Boltzmann transport, 2 runs (10 atoms, 14 bands): 1.9 min (6,080 irreducible k-points) and 15 min (16,674 irreducible k-points) on 32 vCPUs.", "Together these used 20 vCPU-hours."]}}